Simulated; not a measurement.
{"formula": "TaV2Mn3", "space_group": "P4/mmm", "property": "electric field gradients and quadrupole couplings", "method": {"name": "r²SCAN", "program": "dft", "known_error": "In our tests on 74 crystals, none a known magnet or with a U, 83 quadrupole couplings lay typically 10% from the measured ones, but small ones can be far off, and in four salts with nearly degenerate d orbitals Fe's Mössbauer splittings were mostly 1.6 to 3 times too large."}, "notes": ["The gradients are for atoms at rest. Vzz is the tensor's principal value of largest size. A coupling is the size of eQVzz/h, for the isotope's tabulated quadrupole moment Q (Stone, IAEA, INDC(NDS)-0833, 2021). A site's number counts its element's sites in the structure's order.", "Spin–orbit coupling is left out, which can move the gradients at and beside Ta. In our tests it moved some heavy elements' by next to nothing, and Bi's in Bi₂Se₃ by over half.", "The gradients are those of the magnetic state, whose order, uneven filling of the orbitals or slight distortion can give a site a gradient or an asymmetry that the structure's symmetry forbids. Where it makes a site's atoms differ, the largest is given. An NQR line leaves out the hyperfine field of that order, which would split it.", "The remaining notes are on the crystal's structure and ground state.", "r²SCAN can give a metal moments that are too large, or that the real one lacks, and can choose the wrong order.", "r²SCAN's large moments on V made several metals' volumes over 5% too large in our tests."], "caution": "Some of these results are doubtful; see the notes after them.", "values": {"sites": {"Ta": {"Vzz_1e21_V_per_m2": -1.39, "asymmetry": 0.0, "isotope": "181Ta", "quadrupole_coupling_size_MHz": 107, "highest_NQR_line_MHz": 22.9}, "V": {"Vzz_1e21_V_per_m2": 0.6, "asymmetry": 0.0, "Vzz_axis": "along c", "isotope": "51V", "quadrupole_coupling_size_MHz": 0.75, "highest_NQR_line_MHz": 0.161}, "Mn1": {"Vzz_1e21_V_per_m2": -0.51, "asymmetry": 0.0, "isotope": "55Mn", "quadrupole_coupling_size_MHz": 4.05, "highest_NQR_line_MHz": 1.22}, "Mn2": {"Vzz_1e21_V_per_m2": -1.51, "asymmetry": 0.0, "isotope": "55Mn", "quadrupole_coupling_size_MHz": 12.0, "highest_NQR_line_MHz": 3.61}}}, "structure": {"cell": {"a": 2.955, "c": 9.58}, "sites": [["Ta", "1a", 0, 0, 0], ["V", "2g", 0, 0, 0.3415], ["Mn", "1d", 0.5, 0.5, 0.5], ["Mn", "2h", 0.5, 0.5, 0.1905]], "relaxed_in": "r²SCAN", "starting_structure": "a calculated one from the Alexandria database"}, "ground_state": {"method": "r²SCAN", "program": "dft", "energy_above_hull_meV_per_atom": 40, "magnetic_order": "antiferromagnetic"}, "notes_on_the_results": {"notes": ["By Löwdin's projections, V's d orbitals hold 3.95 electrons, and dxy + dx²−y² − (dxz + dyz)/2 − dz² is +0.01, with z along the axis of Vzz. These counts move charge from anions to cations, so they compare only between sites with like neighbours, and to about 0.03 electron. A positive imbalance makes Vzz more positive, but uneven p orbitals, which aren't counted, often outweigh it.", "At Ta, Mn1 and Mn2, a coarser mesh of k-points may change the gradient by up to a quarter, or by 0.04 × 10²¹ V/m² where it is small."]}, "run_times": {"this_property": ["r²SCAN single point with electric field gradients, 2 runs (12 atoms, spin-polarised): 15 s (576 k-points) and 31 s (1,156 k-points) on 16 vCPUs (AMD EPYC).", "r²SCAN single point (12 atoms, 512 k-points, spin-polarised): 21 s on 16 vCPUs (AMD EPYC).", "Together these used 18 vCPU-minutes."]}}